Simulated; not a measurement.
{"formula": "MoPt", "space_group": "P4/mmm", "property": "magnetic ground state among collinear orders", "method": {"name": "r²SCAN", "program": "dft", "known_error": "On metals with no moment on V to Ni or in an f shell in our tests, it told rightly whether a magnet has a net moment or is an antiferromagnet in 4 of 7, gave moments to 7 of 18 that have no magnetic order, and made weak magnets' moments several times too large. Its competing phases and elements may have used any of our builds. Put on one zero, their energies agreed within 0.13 meV per atom in nine of ten, but about one magnetic run in fifty ended in another state."}, "notes": ["The moments are spins alone, and a site's is that within a sphere whose radius is about 0.4 of its atom's shortest bond.", "The values with spin–orbit coupling rest on a further run, with no atom moved and the spins started along c. All the others leave it out."], "caution": "Some of these results are doubtful; see the notes after them.", "values": {"magnetic_order": "antiferromagnetic", "kind_of_order_is_decided_in_this_method": true, "net_moment_μB_per_formula_unit": 0.0, "site_moments_μB": {"Mo": [0.56, -0.56]}, "with_spin_orbit": {"sizes_of_spin_moments_μB": {"Mo": 0.53}}, "without_it_on_the_same_k_points": {"sizes_of_spin_moments_μB": {"Mo": 0.55}}, "list_of_orders": [{"order": "the ground state's order (spins opposed in all of the Mo–Mo pairs at 2.71 Å and none at 4.13 Å)", "energy_meV_per_magnetic_atom": -9.5}, {"order": "spins opposed in all of the Mo–Mo pairs at 2.71 Å and all at 4.13 Å (0.4 μB on Mo)", "energy_meV_per_magnetic_atom": -3.4}, {"order": "no moments", "energy_meV_per_magnetic_atom": 0}]}, "structure": {"cell": {"a": 2.714, "c": 4.125}, "sites": [["Mo", "1a", 0, 0, 0], ["Pt", "1d", 0.5, 0.5, 0.5]], "relaxed_in": "r²SCAN", "starting_structure": "a calculated one from the Alexandria database"}, "ground_state": {"method": "r²SCAN", "program": "dft", "energy_above_hull_meV_per_atom": 66}, "notes_on_the_results": {"notes": ["By their coarse meshes of k-points, the list's energies can be several meV off.", "The crystal lies 66 meV per atom above another structure of this formula, one from the Materials Project in space group Pmma.", "Spins are opposed in all of the Mo–Mo pairs at 2.71 Å and in none at 3.84 Å. The spins form alternating (110) layers, 1.9 Å apart. DFT often gives a metal weak moments that the real one lacks, so this one's may not be real.", "This is the lowest state found from nine collinear starts. The list's distances and energies, per Mo, are from rougher runs with fewer k-points, on the structure relaxed from parallel spins. With the two compared states relaxed and with the full k-points, this state lies 10.2 meV per Mo below the state without moments."]}}